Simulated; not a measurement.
{"formula": "Zn2SnTa2O8", "space_group": "C2/c", "property": "spin–orbit splittings at the band edges", "method": {"name": "r²SCAN with spin–orbit coupling", "program": "dft", "known_error": "In our tests on 11 semiconductors with no atom heavier than tellurium, r²SCAN's split-off energies were typically 5% under the measured ones (in Carrier and Wei, arXiv:cond-mat/0403409), while its gaps are usually too narrow, and its spin splittings have had only one test against measurement (Sakano et al., arXiv:1205.3005)."}, "notes": ["The bands, and so the gap, were made self-consistent with spin–orbit coupling, with no atom moved.", "The crystal has an inversion, which with time reversal keeps every level twofold, so no band's spins are split.", "Coordinates of k are in the reciprocal axes of the conventional cell.", "The remaining notes are on the crystal's structure and ground state.", "The gap in r²SCAN is typically 20 to 30% too narrow, by our tests."], "structure": {"cell": {"a": 20.809, "b": 5.871, "c": 5.381, "beta": 92.55}, "sites": [["Zn", "8f", 0.2211, 0.151, 0.2226], ["Sn", "4e", 0, 0.185, 0.25], ["Ta", "8f", 0.126, 0.3408, 0.7149], ["O", "8f", 0.0692, 0.1136, 0.6157], ["O", "8f", 0.0822, 0.4126, 0.0193], ["O", "8f", 0.1825, 0.3877, 0.4173], ["O", "8f", 0.199, 0.1496, 0.8539]], "relaxed_in": "r²SCAN", "starting_structure": "a calculated one from the Materials Project"}, "values": {"r²SCAN_gap_without_the_coupling_eV": 2.95, "r²SCAN_gap_with_the_coupling_eV": 2.92, "valence_top_at": "near k = (1, 0.31, −0.01)", "conduction_bottom_at": "zone-boundary point k = (0.5, 0.5, −0.5)", "valence_spin_splitting_meV": 0, "valence_spin_splitting_coefficient_α_eV_Å": 0, "conduction_spin_splitting_meV": 0, "conduction_spin_splitting_coefficient_α_eV_Å": 0}, "ground_state": {"method": "r²SCAN", "program": "dft", "energy_above_hull_meV_per_atom": 73, "magnetic_order": "none"}, "notes_on_the_results": {"notes": ["Without the coupling, neither edge is a threefold level that lies clear of the other bands, so no split-off energy is given."]}, "run_times": {"this_property": ["r²SCAN+SOC single point with band energies (26 atoms, 36 k-points, with a search for the band edges over many further k-points): 30 s on 16 vCPUs (AMD EPYC)."]}}